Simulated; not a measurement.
{"formula": "Mg3RhGa2", "space_group": "Immm", "property": "plasma frequency and Fermi velocity", "method": {"name": "r²SCAN", "program": "The DFT code and BoltzTraP2 26.3.1", "known_error": "In our tests on 28 metals, its plasma frequencies missed the measured ones by 13% in the median and were mostly too high, most of all in the magnets Fe and FeSn, at 1.7 and 2.6 times the measured."}, "notes": ["BoltzTraP2 interpolated the bands from 2186 irreducible k-points. The sums over the Fermi surface are at 300 K, without spin–orbit coupling. The plasma frequency is Drude's, unscreened. All electrons are taken to have one mean free path λ, which isn't calculated. Correlations that make electrons heavier are left out."], "structure": {"cell": {"a": 3.218, "b": 4.399, "c": 15.128}, "sites": [["Mg", "2a", 0, 0, 0], ["Mg", "4j", 0.5, 0, 0.1872], ["Rh", "2c", 0.5, 0.5, 0], ["Ga", "4j", 0.5, 0, 0.3716]], "relaxed_in": "r²SCAN", "starting_structure": "a calculated one from the Alexandria database"}, "values": {"plasma_frequency_eV": 5.63, "rms_fermi_velocity_1e5_m_per_s": 7.02, "resistivity_times_mean_free_path_1e-16_ohm_m2": 12.0, "lowest_plasma_frequency_eV": 4.94, "highest_plasma_frequency_eV": 6.23, "resistivity_times_mean_free_path_along_best_axis_1e-16_ohm_m2": 10.0, "resistivity_times_mean_free_path_along_worst_axis_1e-16_ohm_m2": 14.3}, "ground_state": {"method": "r²SCAN", "program": "dft", "energy_above_hull_meV_per_atom": 53, "magnetic_order": "none"}, "notes_on_the_results": {"notes": ["The plasma frequency is 6.23 eV along b, 5.65 along c and 4.94 along a, with a root mean square of 5.63. On their own k-mesh, these sums have 0.44 states per eV and atom at the Fermi level.", "The resistivity times λ is 10.0 × 10⁻¹⁶ Ω m² along b, 12.5 along c and 14.3 along a, with a harmonic mean of 12.0."]}, "run_times": {"this_property": ["r²SCAN single point with band energies (6 atoms, 405 k-points, bands at 128 k-points): 13 s on 4 vCPUs (AMD EPYC).", "r²SCAN single point with band energies, 6 runs (6 atoms, 405 k-points): from 7 s (bands at 312 k-points) to 25 s (bands at 2,186 k-points) on 16 vCPUs (AMD EPYC), summing to 66 s.", "BoltzTraP2, band interpolation and Boltzmann transport, 4 runs (6 atoms, 5 bands): from 10 s (128 irreducible k-points) to 39 s (2,186 irreducible k-points) on 4 vCPUs (AMD EPYC), summing to 74 s.", "Together these used 23 vCPU-minutes."]}}